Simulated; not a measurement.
{"formula": "YScO3", "space_group": "Pnma", "property": "surface energy and band edges", "of": {"face": "(1 2 1)", "termination": "O, with 2 O at 0.18 Å, O at 0.32 Å and O at 0.49 Å beneath it as cut"}, "method": {"name": "r²SCAN on a slab, with HSE06 for the band edges that are marked so", "program": "dft", "known_error": "In our tests on ten faces, ionisation energies were on average 0.4 eV off in HSE06 and 0.8 in r²SCAN, and up to 1.1 and 1.7 too low (MgO), and seven faces' affinities 0.3 and 0.4 eV off on average, and up to 0.9 and 1.2; the surface energy is untested."}, "notes": ["The band edges are the crystal's own, and leave out the face's states in the gap.", "The cut breaks 13.7 Y–O (2.26 to 2.86 Å) and 9.1 Sc–O (2.08 to 2.12 Å) bonds per nm², for the two new faces together.", "The slab is bare and stoichiometric. A learned potential (PET-OMat) chose its cut and starting positions, from which r²SCAN relaxed it, with its middle held. A reconstruction may have been missed.", "The remaining notes are on the crystal's structure and ground state.", "The gap in r²SCAN is typically 20 to 30% too narrow, by our tests."], "values": {"surface_energy_J_per_m2": 1.37, "ionisation_energy_eV": 6.73, "electron_affinity_eV": 1.66, "ionisation_energy_hse06_eV": 7.42, "electron_affinity_hse06_eV": 1.09, "gap_at_face_eV": 4.53, "filled_surface_states_above_valence_top_eV": 0.36, "empty_surface_states_below_conduction_bottom_eV": 0.17, "tensile_surface_stress_averaged_over_directions_N_per_m": 0.9, "outer_atoms_move_out_from_slab_middle_A": {"O": -0.14}}, "structure": {"cell": {"a": 5.712, "b": 7.912, "c": 5.42}, "sites": [["Y", "4c", 0.0631, 0.25, 0.4801], ["Sc", "4a", 0, 0, 0], ["O", "4c", 0.4433, 0.25, 0.6294], ["O", "8d", 0.194, 0.5678, 0.6912]], "relaxed_in": "r²SCAN", "starting_structure": "a calculated one from the Materials Project", "slab": {"atoms": 120, "thickness_A": 16.7, "surface_cell": {"a": 7.87, "b": 11.16, "gamma": 92.1}}}, "ground_state": {"method": "r²SCAN", "program": "dft", "energy_above_hull_meV_per_atom": 15, "magnetic_order": "none"}, "run_times": {"this_property": ["The learned potential PET-OMat, first guess at the structure, which DFT may not use (20 atoms): 9 s on 4 vCPUs (AMD EPYC).", "The learned potential PET-OMat, screening and relaxations of candidate slabs, 3 runs (at most 128 atoms): from 83 s (1 face) to 9.2 min (14 faces) on 16 vCPUs (AMD EPYC), summing to 13 min.", "r²SCAN relaxation in a fixed cell, 6 runs (cell with vacuum): from 86 s (40 atoms, 9 k-points, 7 steps) to 20 min (120 atoms, 6 k-points, 7 steps) on 16 vCPUs, summing to 42 min.", "r²SCAN single point, 8 runs: from 7 s (40 atoms, 45 k-points) to 2.8 min (80 atoms, 9 k-points, cell with vacuum) on 16 vCPUs, summing to 8.9 min.", "r²SCAN single point, 4 runs: from 8 s (20 atoms, 60 k-points) to 49 s (40 atoms, 12 k-points, cell with vacuum) on 4 vCPUs (AMD EPYC), summing to 1.7 min.", "r²SCAN single point with band energies, 3 runs (cell with vacuum): from 1.7 min (60 atoms, 12 k-points, bands at 22 k-points) to 19 min (120 atoms, 9 k-points, bands at 10 k-points) on 16 vCPUs, summing to 26 min.", "r²SCAN single point with band energies, 2 runs (20 atoms, bands at 1 k-point): 6 s (24 k-points) and 7 s (36 k-points) on 4 vCPUs (AMD EPYC).", "HSE06 single point with band energies (20 atoms, 24 k-points, bands at 1 k-point): 35 s on 16 vCPUs (AMD EPYC).", "HSE06 single point, 2 runs (80 atoms, 4 k-points, cell with vacuum): 19 to 34 min each on 32 vCPUs.", "HSE06 single point (40 atoms, 6 k-points, cell with vacuum): 5.8 min on 16 vCPUs (Intel Xeon).", "Together these used 54 vCPU-hours.", "These runs were for 3 cuts of its faces together."]}}